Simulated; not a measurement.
{"formula": "Tl2MoO4", "space_group": "C2", "property": "lattice thermal conductivity", "of": {"temperature_K": 300}, "method": {"name": "the phonons' Boltzmann equation by relaxation times, with three-phonon and isotope scattering, and wave-like tunnelling between branches, on forces from r²SCAN", "program": "The DFT code and phono3py 4.13, with our own scripts for the force constants", "known_error": "In our tests near 300 K, some in PBEsol, crystals that were too anharmonic for this method or had imaginary modes came out at 0.3 to 4 times the measured value."}, "notes": ["An element's sites are numbered in the order in which the structure lists them.", "Wavevectors q are in the reciprocal axes of the conventional cell.", "The vibrations are calculated without spin–orbit coupling, which can shift them with such heavy atoms.", "The remaining notes are on the crystal's structure and ground state.", "In a wide-gap oxide of Ti, V, Nb, Ta, Mo or W, the gap in r²SCAN is typically 0 to 15% below the measured edge of absorption, by our tests.", "With spin–orbit coupling a gap in r²SCAN is usually too narrow, so it needn't be nearer the real one than the gap without."], "caution": "Some of these results are doubtful; see the notes after them.", "values": {"conductivity_W_per_m_K": null}, "structure": {"cell": {"a": 10.454, "b": 6.498, "c": 8.046, "beta": 91.41}, "sites": [["Tl", "2a", 0, 0, 0], ["Tl", "2b", 0, 0.0422, 0.5], ["Tl", "4c", 0.164, 0.4974, 0.8183], ["Mo", "4c", 0.1609, 0.5194, 0.3075], ["O", "4c", 0.0506, 0.7259, 0.3024], ["O", "4c", 0.0841, 0.3151, 0.1973], ["O", "4c", 0.1981, 0.4369, 0.5125], ["O", "4c", 0.1973, 0.0928, 0.7943]], "relaxed_in": "r²SCAN", "starting_structure": "a calculated one from the Materials Project"}, "ground_state": {"method": "r²SCAN", "program": "dft", "energy_above_hull_meV_per_atom": 0, "magnetic_order": "none"}, "notes_on_the_results": {"notes": ["The conductivity isn't settled, since the fitted force constants give imaginary phonons, among them a long sound wave of 4i cm⁻¹ at q = (0, 1/7, 0) (in the Brillouin zone of C2), with 68% of its kinetic energy on Tl (40% on Tl3 and 15% on Tl1), 18% on Mo and 14% on O, which may be the fit's error or a real instability.", "With the imaginary modes simply left out, phono3py gives 0.40 W/(m K) at 300 K, as a mean over directions, with principal values from 0.36 to 0.47. That is by relaxation times and tunnelling, and without four-phonon scattering. It may be far off, and counts as no value. In our test in DFT, five real crystals with modes of up to 110i cm⁻¹ came out at 0.3 to 1.9 times their measured conductivities.", "A separate calculation of its harmonic spectrum, by frozen waves, found no imaginary mode at its own wavevectors."]}, "run_times": {"this_property": ["Drawing of randomly displaced supercells: 2 s on 4 vCPUs (AMD EPYC).", "r²SCAN single point, 72 runs: from 7 s to 19 s (both of those: 70 atoms, 4 k-points) on 16 vCPUs (AMD EPYC), summing to 13 min.", "r²SCAN single point, 74 runs: from 13 s (42 atoms, 4 k-points) to 27 s (56 atoms, 4 k-points) on 4 vCPUs (AMD EPYC), summing to 25 min.", "r²SCAN DFPT permittivity and Born charges with their ground state (14 atoms, 36 k-points, further k-points of its own for the field's response): 13 s on 16 vCPUs (AMD EPYC).", "phono3py, harmonic phonons, after a fit of force constants to given forces (14 atoms, 630 q-points): 4.0 min on 16 vCPUs (AMD EPYC).", "phono3py, phonon Boltzmann transport by relaxation times with three-phonon scattering, after a fit of force constants to given forces (14 atoms, 630 q-points): 7.0 min on 16 vCPUs (AMD EPYC).", "Together these used 8.0 vCPU-hours."]}}